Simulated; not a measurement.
{"material": "amorphous SiO₂/largely crystalline HfO₂ with an oxide layer of 75% Ba and 25% Sc", "family": "dipole layers between amorphous silica and largely crystalline hafnia", "design": {"dopant": "Ba", "codopant": "Sc", "share": 25}, "added_cations_1e14_per_cm2": {"Ba": 5.44, "Sc": 1.81}, "method": "Learned potentials made this structure. NEP89 quenched the two films, and PET-MAD relaxed them, and then, with every mass set to 25 u, melted the middle of the stack at 5000 K, held it at 3200 K for 4.5 ps, cooled it to 1400 K in 9 ps and then to 100 K, and relaxed it. r²SCAN at 500 eV (PAW, Γ point, dipole correction) then relaxed it for up to 12 steps, towards 0.12 eV/Å. Atoms tagged 0 stayed where the potentials put them, and those tagged 2 moved as one body. The undoped stacks' and crystalline oxides' values were calculated beforehand in the DFT code, with the same PAW files. A threshold shift is the vacuum step of a blank, which is the same stack with a layer of HfO₂, less this stack's.", "check_against_measurements": "This method missed its check: for six elements, differences between mean shifts were 0.32 V off, where 0.25 was allowed and predicting no change gives 0.44. That supports a large change's direction, and not its size. The other quantities are unchecked. No measured shift was compared for Ba. Measured with Sc alone, in other stacks: −0.05 V for a whole film of its oxide, with fixed charge taken out (Adachi et al., ECS Transactions 11(4), 157, 2007).", "limits": "There is no silicon channel, gate metal or fixed charge, and the layer was put at the interface by hand. The potentials have no explicit long-range electrostatics. PET-MAD's energies favour large dipoles more than r²SCAN's do, so it probably exaggerates differences between layers. The slab's free faces can set its gap. The melt's height is fixed by an assumed volume for each oxide, which the added thickness mostly repeats.", "note": "This is one small glass. Its step scatters from glass to glass by 0.6 to 1.2 V, depending on the layer, so only the mean of many is a prediction. A state's shares are as the DFT code divides it among the atoms, and another division would give other shares.", "zero_of_the_shifts": "The blank only adds HfO₂ to HfO₂, which should shift nothing, yet its vacuum step lies 0.26 ± 0.05 V from that of the stack with no layer, for an unknown cause. So the zero of these shifts is unsure by about that much, and those from the blank were mostly more negative than the measured ones.", "threshold_shift_of_all_cells_V": {"mean": -1.13, "standard_error": 0.088, "cells": 126, "mean_from_the_stack_with_no_layer": -0.873}, "r2SCAN": {"vacuum_step_hafnia_less_silica_eV": -1.379, "slab_gap_eV": 3.9, "highest_filled_state_shares": {"O": 0.93, "Si": 0.02, "Hf": 0.02, "Ba": 0.03, "Sc": 0.01}, "lowest_empty_state_shares": {"O": 0.5, "Si": 0.02, "Hf": 0.06, "Ba": 0.4, "Sc": 0.02}, "threshold_shift_V": 0.381, "largest_force_left_eV_per_angstrom": 0.104, "dopants": {"Ba": {"effective_coordination_number": 5.61, "oxygen_bond_angstrom": 2.711, "share_of_its_oxygens_on_Si": 0.64, "share_of_its_oxygens_on_Hf": 0.44}, "Sc": {"effective_coordination_number": 4.73, "oxygen_bond_angstrom": 2.038, "share_of_its_oxygens_on_Si": 0.5, "share_of_its_oxygens_on_Hf": 0.4}}, "Si_O_Si_bridges": 42, "oxygens_on_one_Si": 12, "O_O_bonds": 0}, "structure_from_the_learned_potentials": {"cell_angstrom": [10.5, 10.5, 30.0], "elements": "O O Si Si Si Si O Si O O O Si O O O O O O O O Si Si Si Si O O O O O O O Si O O O O O O Si O Si O O O Si Si Si Si O O Si Si Si O O O Si O O O O O O Si Si Si O O O O O O Hf O O O Hf O Hf O O Hf Hf O Hf O O O O Hf O Hf Hf O O O O O O O O O O O O O O O O Hf O O Hf Hf O Hf O O O O Hf Hf Hf O Hf Hf Hf Hf O O O O O O Hf O O O O Hf Hf O O Hf Ba O Ba O Sc Ba Ba O O Ba O O O O Ba Sc O", "tags": "01000011111001110101001001000010001001101101101111101111101100010011000011211122222122212221112211222121211111121222211212121221121122211211212111111111111111111", "positions_angstrom": [[1.488, 1.186, 7.182], [3.852, 1.568, 10.072], [5.208, 3.607, 6.527], [2.001, 6.512, 8.747], [0.108, 1.765, 7.877], [2.524, 10.424, 6.957], [8.847, 2.812, 11.242], [8.031, 8.17, 16.791], [5.379, 1.916, 12.343], [3.222, 0.54, 12.412], [4.517, 1.328, 14.891], [10.142, 4.735, 8.177], [2.964, 9.984, 8.475], [0.377, 7.012, 12.161], [4.364, 9.587, 10.592], [7.111, 9.434, 11.3], [0.076, 7.246, 5.383], [3.453, 4.353, 14.876], [6.92, 10.474, 6.395], [5.081, 5.0, 12.848], [5.449, 0.636, 6.729], [6.545, 5.991, 6.668], [3.909, 4.801, 11.763], [3.738, 6.014, 6.392], [5.057, 3.62, 8.143], [6.757, 4.125, 10.284], [7.717, 6.801, 5.912], [5.443, 2.107, 6.05], [2.614, 6.814, 5.559], [1.752, 9.341, 6.025], [2.162, 7.268, 10.137], [5.653, 4.68, 9.206], [9.348, 0.839, 7.368], [1.266, 7.563, 7.751], [9.096, 7.968, 10.437], [9.539, 5.99, 7.356], [3.376, 6.123, 7.976], [2.606, 8.46, 12.404], [8.326, 4.227, 10.678], [9.103, 8.836, 6.498], [3.859, 9.518, 12.149], [0.223, 1.877, 9.482], [10.342, 3.314, 7.397], [0.436, 1.541, 12.158], [5.753, 1.791, 13.936], [9.23, 7.217, 6.312], [3.924, 1.825, 11.649], [4.96, 4.617, 14.482], [4.443, 5.088, 10.255], [9.094, 4.541, 9.337], [9.968, 1.589, 10.927], [4.172, 0.146, 9.354], [1.933, 7.138, 11.715], [7.008, 0.784, 14.023], [8.673, 5.519, 11.693], [8.55, 7.766, 13.08], [9.258, 7.1, 11.788], [7.96, 9.428, 8.592], [3.244, 3.286, 11.896], [9.224, 0.177, 10.595], [6.523, 4.466, 6.101], [3.907, 4.44, 5.964], [3.986, 0.092, 6.209], [8.286, 9.415, 10.209], [1.427, 7.761, 6.135], [8.323, 10.082, 7.166], [6.092, 3.319, 14.5], [2.673, 5.776, 12.162], [5.176, 6.732, 6.201], [1.083, 5.178, 8.787], [6.45, 5.825, 8.319], [5.37, 0.556, 8.348], [7.53, 1.605, 20.473], [9.377, 0.306, 20.923], [7.544, 4.205, 22.795], [3.932, 8.348, 19.118], [5.715, 9.604, 19.096], [3.866, 0.48, 18.902], [7.545, 7.986, 24.174], [0.549, 6.74, 22.592], [4.044, 4.211, 22.804], [5.795, 5.322, 23.078], [4.042, 7.989, 24.179], [0.834, 8.359, 19.408], [5.795, 0.078, 23.086], [0.544, 4.21, 22.804], [9.294, 1.44, 24.566], [2.324, 2.825, 20.232], [2.293, 1.445, 24.574], [4.044, 2.741, 24.198], [5.794, 1.442, 24.564], [0.43, 6.693, 20.42], [7.467, 6.762, 20.404], [2.385, 0.011, 16.72], [2.294, 9.138, 24.611], [2.294, 3.89, 24.617], [5.763, 0.28, 20.881], [0.664, 0.272, 18.881], [9.291, 3.886, 24.616], [0.547, 9.464, 22.794], [4.037, 1.492, 22.611], [9.08, 7.963, 20.386], [2.293, 6.695, 24.557], [7.67, 2.839, 18.804], [7.543, 1.488, 22.609], [9.311, 2.808, 20.83], [0.213, 5.506, 18.874], [5.828, 5.476, 20.954], [9.237, 5.495, 20.98], [5.894, 4.101, 19.002], [2.18, 7.909, 16.913], [4.032, 6.74, 22.593], [9.519, 9.56, 19.304], [0.546, 7.988, 24.179], [5.796, 9.133, 24.606], [2.294, 0.083, 23.092], [7.544, 9.46, 22.788], [2.328, 6.055, 20.823], [5.935, 8.028, 20.512], [4.043, 9.465, 22.794], [2.313, 9.255, 18.333], [0.544, 2.74, 24.198], [3.85, 1.618, 20.552], [9.295, 6.69, 24.546], [0.639, 1.723, 20.45], [9.294, 5.321, 23.078], [2.294, 5.328, 23.083], [4.228, 6.735, 20.39], [5.653, 2.766, 20.461], [5.797, 3.887, 24.617], [7.559, 5.361, 18.924], [2.243, 0.368, 21.044], [5.792, 6.693, 24.544], [0.546, 1.492, 22.611], [7.544, 2.738, 24.194], [4.444, 5.528, 18.81], [7.621, 0.081, 19.097], [9.293, 9.131, 24.604], [0.051, 2.768, 18.574], [9.262, 4.138, 19.323], [9.296, 0.077, 23.087], [9.175, 9.312, 17.283], [7.542, 6.734, 22.59], [4.063, 1.354, 16.883], [8.051, 5.545, 14.536], [7.301, 8.756, 15.425], [1.675, 2.441, 14.054], [8.904, 6.889, 16.377], [7.048, 9.353, 13.27], [7.806, 1.14, 16.534], [4.69, 8.131, 15.786], [5.471, 10.282, 17.166], [10.331, 1.103, 15.677], [2.38, 5.028, 17.407], [5.121, 2.909, 17.607], [5.701, 5.793, 15.287], [5.011, 9.112, 13.206], [2.426, 2.583, 16.723], [0.368, 9.011, 15.235], [0.896, 1.489, 17.214], [6.998, 8.083, 18.09]]}, "structure_after_r2SCAN": {"cell_angstrom": [10.5, 10.5, 30.0], "elements": "O O Si Si Si Si O Si O O O Si O O O O O O O O Si Si Si Si O O O O O O O Si O O O O O O Si O Si O O O Si Si Si Si O O Si Si Si O O O Si O O O O O O Si Si Si O O O O O O Hf O O O Hf O Hf O O Hf Hf O Hf O O O O Hf O Hf Hf O O O O O O O O O O O O O O O O Hf O O Hf Hf O Hf O O O O Hf Hf Hf O Hf Hf Hf Hf O O O O O O Hf O O O O Hf Hf O O Hf Ba O Ba O Sc Ba Ba O O Ba O O O O Ba Sc O", "tags": "01000011111001110101001001000010001001101101101111101111101100010011000011211122222122212221112211222121211111121222211212121221121122211211212111111111111111111", "positions_angstrom": [[1.488, 1.186, 7.182], [3.828, 1.567, 10.05], [5.208, 3.607, 6.527], [2.001, 6.512, 8.747], [0.108, 1.765, 7.877], [2.524, 10.424, 6.957], [8.822, 2.777, 11.218], [7.941, 7.859, 16.591], [5.336, 1.842, 12.331], [3.182, 0.502, 12.368], [4.491, 1.101, 14.847], [10.142, 4.735, 8.177], [2.964, 9.984, 8.475], [0.394, 6.941, 12.143], [4.356, 9.571, 10.574], [7.097, 9.315, 11.248], [0.076, 7.246, 5.383], [3.423, 4.161, 14.868], [6.92, 10.474, 6.395], [5.08, 4.864, 12.863], [5.449, 0.636, 6.729], [6.545, 5.991, 6.668], [3.907, 4.751, 11.767], [3.738, 6.014, 6.392], [5.057, 3.62, 8.143], [6.746, 4.099, 10.274], [7.717, 6.801, 5.912], [5.443, 2.107, 6.05], [2.614, 6.814, 5.559], [1.752, 9.341, 6.025], [2.183, 7.247, 10.14], [5.653, 4.68, 9.206], [9.348, 0.839, 7.368], [1.266, 7.563, 7.751], [9.15, 7.937, 10.397], [9.539, 5.99, 7.356], [3.376, 6.123, 7.976], [2.566, 8.45, 12.395], [8.318, 4.184, 10.636], [9.103, 8.836, 6.498], [3.834, 9.487, 12.121], [0.201, 1.856, 9.48], [10.342, 3.314, 7.397], [0.404, 1.513, 12.138], [5.714, 1.629, 13.914], [9.23, 7.217, 6.312], [3.889, 1.798, 11.627], [4.931, 4.437, 14.49], [4.449, 5.075, 10.267], [9.065, 4.498, 9.291], [9.94, 1.552, 10.911], [4.172, 0.146, 9.354], [1.949, 7.106, 11.711], [6.992, 0.656, 13.959], [8.691, 5.481, 11.623], [8.569, 7.678, 13.035], [9.282, 7.052, 11.74], [7.96, 9.428, 8.592], [3.206, 3.256, 11.878], [9.194, 0.144, 10.601], [6.523, 4.466, 6.101], [3.907, 4.44, 5.964], [3.986, 0.092, 6.209], [8.294, 9.366, 10.195], [1.427, 7.761, 6.135], [8.323, 10.082, 7.166], [6.037, 3.141, 14.513], [2.727, 5.783, 12.196], [5.176, 6.732, 6.201], [1.083, 5.178, 8.787], [6.45, 5.825, 8.319], [5.37, 0.556, 8.348], [7.46, 1.063, 20.418], [9.328, -0.262, 20.861], [7.487, 3.629, 22.73], [3.857, 7.865, 19.058], [5.662, 9.086, 18.959], [3.787, -0.006, 18.813], [7.488, 7.41, 24.109], [0.492, 6.163, 22.528], [3.987, 3.635, 22.74], [5.738, 4.746, 23.013], [3.986, 7.413, 24.115], [0.787, 7.856, 19.346], [5.738, -0.499, 23.022], [0.487, 3.634, 22.739], [9.237, 0.864, 24.502], [2.266, 2.286, 20.244], [2.236, 0.869, 24.509], [3.987, 2.165, 24.133], [5.738, 0.866, 24.5], [0.376, 6.176, 20.329], [7.435, 6.187, 20.416], [2.336, -0.413, 16.646], [2.238, 8.561, 24.546], [2.237, 3.313, 24.552], [5.686, -0.286, 20.804], [0.611, -0.234, 18.794], [9.234, 3.309, 24.551], [0.49, 8.888, 22.73], [3.98, 0.916, 22.546], [9.005, 7.407, 20.229], [2.236, 6.119, 24.493], [7.608, 2.33, 18.766], [7.486, 0.911, 22.544], [9.251, 2.254, 20.791], [0.121, 5.005, 18.789], [5.759, 4.926, 20.902], [9.21, 4.939, 20.93], [5.847, 3.608, 18.996], [2.108, 7.484, 16.828], [3.975, 6.164, 22.529], [9.475, 9.041, 19.223], [0.489, 7.411, 24.114], [5.739, 8.557, 24.541], [2.237, -0.493, 23.027], [7.487, 8.884, 22.723], [2.276, 5.566, 20.706], [5.938, 7.48, 20.339], [3.986, 8.888, 22.73], [2.249, 8.796, 18.268], [0.487, 2.164, 24.134], [3.8, 1.067, 20.498], [9.238, 6.114, 24.481], [0.592, 1.177, 20.397], [9.237, 4.745, 23.013], [2.237, 4.751, 23.018], [4.181, 6.241, 20.311], [5.601, 2.22, 20.42], [5.74, 3.311, 24.552], [7.516, 4.861, 18.883], [2.193, -0.205, 20.966], [5.736, 6.117, 24.48], [0.489, 0.916, 22.547], [7.487, 2.162, 24.13], [4.405, 5.036, 18.766], [7.563, -0.435, 19.039], [9.236, 8.554, 24.539], [-0.0, 2.246, 18.544], [9.21, 3.596, 19.287], [9.239, -0.499, 23.022], [9.114, 8.905, 17.206], [7.486, 6.158, 22.526], [3.988, 0.95, 16.829], [7.973, 5.253, 14.312], [7.297, 8.607, 15.267], [1.704, 2.156, 14.064], [8.822, 6.608, 16.107], [7.031, 9.225, 13.221], [7.745, 0.716, 16.493], [4.589, 7.869, 15.616], [5.4, 9.902, 17.065], [10.267, 0.754, 15.588], [2.348, 4.643, 17.353], [5.044, 2.46, 17.599], [5.695, 5.608, 15.268], [4.982, 9.04, 13.153], [2.353, 2.187, 16.672], [0.261, 8.59, 15.122], [0.84, 1.034, 17.134], [6.818, 7.704, 17.772]]}, "run_times": ["melt and quench of 2 cells with the learned potential PET-MAD, 64 runs (161 atoms): 2,143 to 4,355 s each on 4 vCPUs (AMD EPYC, Intel Xeon).", "r²SCAN relaxation, 127 runs (161 atoms): 105 to 1,159 s each on 16 vCPUs (AMD EPYC, Intel Xeon).", "HSE06 single point, 4 runs (161 atoms): 403 to 1,160 s each on 16 vCPUs (AMD EPYC, Intel Xeon)."]}